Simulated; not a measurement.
{"formula": "CuMgV2O7", "space_group": "P2/c", "property": "effective masses", "method": {"name": "r²SCAN without spin–orbit coupling or phonons, as the bare bands' conductivity masses, averaged over each edge's carriers at 300 K", "program": "The DFT code and BoltzTraP2 26.3.1"}, "notes": ["A carrier's mass is the harmonic mean over directions.", "The distance to the next band is the least at one k-point, among the states within 0.1 eV of the edge.", "The moments are held in their order, which a real crystal may have lost at 300 K. Another order, even of nearly the same energy, can halve or double a heavy mass.", "Values are capped at 50 mₑ. A heavier mass is only rough, and the interpolation's noise can make it far too light.", "Coordinates of k are in the reciprocal axes of the conventional cell.", "The remaining notes are on the crystal's structure and ground state.", "r²SCAN can choose the wrong magnetic order, or give one to a crystal that really has none."], "caution": "Some of these results are doubtful; see the notes after them.", "values": {"electron_mass_mₑ": 12, "electron_masses_by_direction_mₑ": {"along c": 4.9, "along b": 28, "normal to the bc plane": "over 50"}, "electron_density_of_states_mass_mₑ": 7.9, "effective_density_of_conduction_states_at_300_K_per_cm3": 5.6e+20, "conduction_bottom_at": "zone-boundary point k = (0, 0, 0.5)", "distance_to_the_next_conduction_band_of_its_spin_eV": 0.15, "hole_mass_mₑ": 40, "hole_masses_by_direction_mₑ": {"along [101]": 23, "at 3° from [10−1]": "over 50", "along b": "over 50"}, "hole_density_of_states_mass_mₑ": 16, "effective_density_of_valence_states_at_300_K_per_cm3": 1.6e+21, "valence_top_at": "zone-boundary point k = (0.5, 0, −0.5)", "distance_to_the_next_valence_band_of_its_spin_eV": 0.0}, "structure": {"cell": {"a": 9.71, "b": 8.307, "c": 10.171, "beta": 96.5}, "sites": [["Cu", "2e", 0, 0.0616, 0.25], ["Cu", "4g", 0.2967, 0.4291, 0.9087], ["Mg", "2e", 0, 0.428, 0.25], ["Mg", "4g", 0.3522, 0.0672, 0.9199], ["V", "4g", -0.0116, 0.2216, 0.5451], ["V", "4g", 0.3299, 0.2851, 0.2098], ["V", "4g", 0.3318, 0.2408, 0.6235], ["O", "2f", 0.5, 0.3586, 0.25], ["O", "4g", -0.0437, 0.4004, 0.6066], ["O", "4g", 0.0258, 0.2318, 0.1264], ["O", "4g", 0.1036, 0.0755, 0.8841], ["O", "4g", 0.1613, 0.1686, 0.5928], ["O", "4g", 0.2222, 0.4253, 0.2692], ["O", "4g", 0.3066, 0.256, 0.0395], ["O", "4g", 0.3169, 0.1111, 0.2847], ["O", "4g", 0.3549, 0.2647, 0.7931], ["O", "4g", 0.3443, 0.4113, 0.5398], ["O", "4g", 0.4295, 0.0925, 0.5683]], "relaxed_in": "r²SCAN", "starting_structure": "a calculated one from the Materials Project"}, "ground_state": {"method": "r²SCAN", "program": "dft", "energy_above_hull_meV_per_atom": 11, "magnetic_order": "antiferromagnetic"}, "notes_on_the_results": {"notes": ["Electrons, whose edge lies at the zone-boundary point k = (0, 0, 0.5): 4.94 mₑ along c, 28.1 along b and 390 normal to the bc plane, with a harmonic mean of 12.5. Their density-of-states mass, with all bands and valleys, is 7.92 mₑ. At the edge's own wavevector, the next band of its spin lies 0.17 eV higher. Among the states within 0.1 eV of the edge, that vertical distance falls to about 0.15 eV.", "Holes, whose edge lies at the zone-boundary point k = (0.5, 0, −0.5): 22.8 mₑ along [101], 54 at 3° from [10−1] and 75 along b, with a harmonic mean of 39.8. Their density-of-states mass, with all bands and valleys, is 15.8 mₑ. At the edge's own wavevector, the next band of its spin lies 0.04 eV lower. Among the states within 0.1 eV of the edge, that vertical distance falls to zero.", "The gap of these bands, 1.42 eV, is well under HSE06's, 3.49, but HSE06 can overstate the gaps of such compounds, so either may be the nearer.", "The remaining notes are on the crystal's structure and ground state.", "The crystal's relaxation moved far from the starting structure.", "Without a U, the gap in r²SCAN of a compound with moments on an open d shell can be several times too narrow."], "on_the_method": {"known_error": "We have no test on magnets or on bands as narrow as its electrons' and holes', whose masses depend strongly on the functional, and whose real carriers often hop as small polarons."}}, "run_times": {"this_property": ["r²SCAN single point with band energies, 7 runs (66 atoms, 54 k-points, spin-polarised): from 61 s (bands at 1 k-point) to 8.6 min (bands at 160 k-points) on 16 vCPUs, summing to 32 min.", "BoltzTraP2, band interpolation and Boltzmann transport (66 atoms, 32 bands, 150 irreducible k-points): 6 s on 4 vCPUs (AMD EPYC).", "Together these used 8.4 vCPU-hours."]}}